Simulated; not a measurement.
{"material": "amorphous Si₅₃Mg₂₈K₁₃Zn₆ oxide", "family": "silicate glasses and oxynitrides", "design": {"base": "Si", "second": "Zn", "second_percent": 6, "third": "K", "third_percent": 13, "fourth": "Mg", "fourth_percent": 28, "nitrogen": 0}, "nominal_atomic_percent": {"K": 5.27, "Mg": 11.36, "O": 59.43, "Si": 21.5, "Zn": 2.43}, "method": "One cell of this glass, which learned potentials quenched from the melt and DFT then relaxed. One cell's values scatter about the glass's. Springs kept the hot anions from pairing. So fast a quench leaves more disorder than a real glass has, and the composition may really crystallise or unmix. VASP then calculated the cells in r²SCAN+rVV10 at one k-point, without spin. A cell counts as relaxed if no force is over 0.15 eV/Å. A learned potential proposes how the ions follow a strain or a field, and directions in which it slides are pinned. That can leave one cell's modulus a fifth too high. The moduli are Voigt's averages, an upper bound. Neighbours are counted within 1.32 times the cation's usual distance to its three nearest anions, and their means are over the cations. The mean bond length averages each kind of bond's median. The formation energy is from the elements' crystals and molecules, whose runs had their own cutoff and k-meshes, with no correction. The electrons' responses are plain r²SCAN's. The spectrum is of independent electrons on a finer mesh, with the empty bands raised by HSE06's shift. Tauc's line is fitted where α is 30,000 to 200,000 per cm, and no gap is given where it ends well below the cells' lowest transitions. The index is at 633 nm, from ε∞ in a finite field, with that spectrum's dispersion.", "check_against_measurements": {"summary": "Against measurements on dense films and bulk glasses of oxides and oxynitrides, this method's mean error, and its root-mean-square error in a change, were: density 1% low and 5% (45 cases); Young's modulus 18% low and 21% (29 cases); index 1% high and 3% (34 cases); dielectric constant κ 3% low and 37% (76 cases); Tauc gap 13% low and 23% (31 cases, and 1 with no value). Over amorphous materials of all sorts, they were 1% high and 2% for 50 bond lengths, and 1% high and 13% for 53 coordination numbers. No formation energy or thermal conductivity was compared.", "properties": {"density": {"bar": "met", "least_change_taken_as_resolved": "12%"}, "Young's modulus": {"bar": "missed, with an error in a change of 21% (23% among films), against a bar of 11% and 64% for predicting no change", "least_change_taken_as_resolved": "26%"}, "refractive index": {"bar": "missed, with an error in a change of 4.1% among films, against a bar of 3.5% and 19% for predicting no change", "least_change_taken_as_resolved": "7%"}, "dielectric constant κ": {"bar": "missed, with an error in a change of 37% (45% among films), against a bar of 15% and 90% for predicting no change", "least_change_taken_as_resolved": "45%"}, "Tauc gap": {"bar": "missed, with an error in a change of 23%, against a bar of 9% and 39% for predicting no change", "least_change_taken_as_resolved": "26%"}, "mean bond length": {"bar": "missed, with an error in a change of 2.7% among films, against a bar of 2% and 22% for predicting no change", "least_change_taken_as_resolved": "4%"}, "mean coordination number": {"bar": "missed, with an error in a change of 13% (15% among films), against a bar of 10% and 69% for predicting no change", "least_change_taken_as_resolved": "17%"}}}, "atoms_in_the_cell": {"K": 6, "Mg": 11, "O": 60, "Si": 22, "Zn": 2}, "density_g_per_cm3": 2.679, "youngs_modulus_gpa": 75.35, "mean_coordination": 4.634, "mean_bond_length_angstrom": 2.045, "formation_energy_ev_per_atom": -2.862, "static_dielectric_constant": 6.419, "refractive_index": 1.559, "tauc_gap_ev": 5.245, "bulk_modulus_gpa": 49.962, "shear_modulus_gpa": 30.173, "electronic_dielectric_constant": 2.398, "hse06_gap_between_levels_at_gamma_ev": 5.238, "failures": [], "structure_from_the_learned_potential": {"cubic_cell_side_angstrom": 11.145, "positions_angstrom": {"K": [[6.587, 4.698, 1.148], [9.147, 1.045, 6.988], [2.729, 1.655, 8.953], [3.719, 8.819, 9.769], [9.63, 6.486, 3.443], [2.343, 4.278, 6.426]], "Mg": [[4.716, 0.032, 0.974], [0.309, 2.037, 3.972], [9.597, 0.021, 3.265], [10.247, 4.089, 8.943], [6.767, 1.44, 3.096], [5.193, 0.73, 6.071], [8.373, 7.288, 7.802], [3.12, 9.85, 6.515], [5.989, 5.468, 5.785], [6.298, 6.647, 9.564], [10.239, 9.076, 5.617]], "O": [[0.788, 7.291, 8.186], [5.807, 7.669, 0.017], [0.16, 9.6, 9.737], [4.392, 6.51, 8.928], [9.522, 1.607, 4.397], [0.273, 0.456, 2.703], [7.478, 9.715, 0.372], [8.74, 3.376, 8.035], [2.06, 5.216, 9.215], [10.654, 10.112, 7.143], [2.672, 2.208, 3.703], [1.243, 1.471, 5.588], [6.399, 4.572, 9.526], [8.119, 0.41, 2.093], [4.581, 0.162, 10.231], [6.859, 10.738, 8.871], [10.207, 7.901, 0.321], [10.348, 3.646, 3.198], [7.636, 3.128, 3.116], [6.606, 8.133, 8.204], [3.571, 11.089, 4.896], [3.783, 4.919, 2.414], [4.216, 5.464, 5.003], [6.852, 1.059, 11.048], [6.215, 8.952, 4.463], [1.333, 4.807, 1.124], [8.816, 9.801, 4.392], [3.81, 4.884, 11.025], [2.269, 6.709, 3.453], [2.034, 10.381, 8.005], [5.008, 10.164, 7.137], [8.662, 3.884, 5.401], [0.35, 8.547, 4.236], [7.211, 7.881, 2.26], [11.145, 0.861, 8.899], [6.662, 0.374, 4.791], [1.512, 7.525, 10.637], [8.412, 6.796, 9.751], [9.43, 0.401, 10.925], [5.229, 9.593, 1.865], [4.793, 7.285, 3.195], [1.043, 9.572, 1.089], [7.622, 5.731, 7.0], [9.883, 7.378, 6.541], [4.962, 1.453, 2.353], [2.936, 8.574, 5.067], [3.805, 2.05, 6.223], [0.866, 0.893, 0.171], [7.011, 6.33, 4.383], [6.357, 3.67, 6.89], [9.23, 5.473, 0.902], [4.133, 3.892, 8.503], [10.503, 2.896, 10.538], [3.016, 2.794, 1.146], [7.575, 9.831, 6.58], [10.958, 4.994, 7.353], [5.835, 1.954, 8.703], [1.169, 6.593, 5.743], [2.791, 0.301, 1.807], [10.782, 5.759, 10.016]], "Si": [[1.049, 6.427, 9.52], [6.424, 9.634, 7.745], [5.991, 0.689, 9.695], [3.7, 5.197, 9.429], [1.636, 7.688, 4.603], [0.407, 8.686, 11.026], [8.977, 3.102, 3.98], [10.705, 1.305, 10.42], [6.377, 7.515, 3.599], [2.864, 4.441, 1.136], [5.767, 3.579, 8.471], [7.344, 10.056, 4.984], [0.047, 6.505, 6.924], [6.391, 8.683, 1.064], [2.779, 1.383, 5.186], [1.184, 11.144, 1.473], [9.522, 6.512, 10.865], [3.751, 6.039, 3.596], [8.028, 0.087, 0.531], [3.4, 1.794, 2.327], [8.03, 4.184, 6.879], [0.464, 10.453, 8.351]], "Zn": [[4.213, 9.396, 3.73], [10.675, 4.167, 1.223]]}}, "structure_relaxed_by_dft": {"cubic_cell_side_angstrom": 11.107, "positions_angstrom": {"K": [[6.56, 4.668, 1.141], [9.117, 1.042, 6.965], [2.718, 1.652, 8.965], [3.71, 8.78, 9.722], [9.594, 6.495, 3.416], [2.316, 4.262, 6.408]], "Mg": [[4.707, 0.041, 0.978], [0.316, 2.043, 3.961], [9.567, 0.03, 3.253], [10.189, 4.067, 8.93], [6.748, 1.46, 3.104], [5.187, 0.76, 6.073], [8.344, 7.284, 7.778], [3.123, 9.819, 6.485], [5.949, 5.47, 5.791], [6.277, 6.608, 9.519], [10.205, 9.048, 5.592]], "O": [[0.775, 7.262, 8.157], [5.777, 7.626, 0.007], [0.169, 9.568, 9.712], [4.376, 6.478, 8.854], [9.485, 1.61, 4.387], [0.278, 0.468, 2.7], [7.444, 9.684, 0.359], [8.687, 3.348, 8.022], [2.045, 5.178, 9.17], [10.609, 10.069, 7.125], [2.654, 2.218, 3.693], [1.225, 1.458, 5.582], [6.365, 4.542, 9.491], [8.077, 0.414, 2.096], [4.575, 0.155, 10.196], [6.866, 10.7, 8.839], [10.168, 7.87, 0.331], [10.33, 3.648, 3.186], [7.611, 3.146, 3.113], [6.565, 8.098, 8.181], [3.56, 11.058, 4.873], [3.772, 4.876, 2.403], [4.189, 5.44, 4.992], [6.849, 1.08, 10.997], [6.186, 8.934, 4.437], [1.323, 4.793, 1.095], [8.789, 9.761, 4.361], [3.806, 4.871, 10.975], [2.253, 6.677, 3.423], [2.042, 10.352, 7.981], [4.998, 10.143, 7.111], [8.657, 3.898, 5.391], [0.356, 8.533, 4.212], [7.192, 7.849, 2.247], [0.005, 0.868, 8.868], [6.649, 0.389, 4.793], [1.517, 7.483, 10.609], [8.374, 6.77, 9.716], [9.421, 0.383, 10.909], [5.21, 9.558, 1.856], [4.777, 7.242, 3.168], [1.045, 9.53, 1.103], [7.581, 5.719, 7.008], [9.836, 7.353, 6.503], [4.958, 1.466, 2.348], [2.942, 8.529, 5.05], [3.787, 2.057, 6.211], [0.892, 0.888, 0.168], [6.988, 6.318, 4.395], [6.33, 3.653, 6.842], [9.176, 5.442, 0.911], [4.111, 3.862, 8.456], [10.459, 2.888, 10.526], [3.0, 2.773, 1.118], [7.566, 9.773, 6.555], [10.897, 4.968, 7.336], [5.816, 1.929, 8.639], [1.162, 6.562, 5.716], [2.798, 0.293, 1.818], [10.732, 5.731, 9.989]], "Si": [[1.039, 6.392, 9.489], [6.409, 9.598, 7.718], [5.984, 0.684, 9.653], [3.685, 5.169, 9.379], [1.635, 7.659, 4.578], [0.414, 8.648, 10.998], [8.957, 3.112, 3.971], [10.681, 1.297, 10.396], [6.351, 7.491, 3.588], [2.854, 4.421, 1.117], [5.744, 3.554, 8.422], [7.321, 10.022, 4.963], [0.035, 6.478, 6.892], [6.364, 8.644, 1.053], [2.761, 1.383, 5.175], [1.194, 11.102, 1.479], [9.475, 6.485, 10.84], [3.734, 6.006, 3.575], [8.003, 0.091, 0.532], [3.393, 1.8, 2.322], [8.002, 4.175, 6.859], [0.468, 10.419, 8.325]], "Zn": [[4.186, 9.386, 3.699], [10.633, 4.136, 1.21]]}}, "run_times": ["melt and quench on the learned potential PET-MAD-S 1.6 (with VASP's single points, to correct its pressure), 6 runs (99 to 101 atoms): 7,254 to 8,205 s each on 4 vCPUs (AMD EPYC).", "r²SCAN+rVV10 relaxation in VASP, 6 runs (99 to 101 atoms): 400 to 2,045 s each on 16 vCPUs (AMD EPYC, Intel Xeon).", "r²SCAN response to a field in VASP, 4 runs (99 to 101 atoms): 1,188 to 1,628 s each on 16 vCPUs (AMD EPYC).", "r²SCAN+rVV10 force constants in VASP, 4 runs (99 to 101 atoms): 647 to 1,014 s each on 16 vCPUs (AMD EPYC).", "r²SCAN+rVV10 elastic constants in VASP, 6 runs (99 to 101 atoms): 1,446 to 2,156 s each on 16 vCPUs (AMD EPYC, Intel Xeon).", "HSE06 levels in VASP, 4 runs (99 to 101 atoms): 175 to 225 s each on 16 vCPUs (AMD EPYC).", "r²SCAN optical spectrum in VASP, 4 runs (99 to 101 atoms): 608 to 1,052 s each on 16 vCPUs (AMD EPYC)."]}